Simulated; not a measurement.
{"formula": "SrPt2Al9", "space_group": "I4_1/amd", "property": "orbital make-up of the electronic states", "method": {"name": "r²SCAN, with Löwdin's projections of the states", "program": "our DFT code", "known_error": "In our tests on 61 crystals, our DFT code and VASP agreed within 0.05 eV on a centre and 1 point on a share nine times in ten, but another choice of orbitals often changes a share by 10 to 60% of itself, and typically moves a centre by 0.1 eV, or by 0.3 for an early metal's d and 0.7 for a metal's p."}, "notes": ["Our DFT code projects the states on free atoms' orbitals, made orthogonal by Löwdin's method, and our own script averages over energy, so counts and shares are approximate.", "A shell's centre is the mean energy of the middle 80% of its filled states, over all its element's atoms, and its marks are the means around their 10% and 90% points. Its count includes its share of the bonds, so a formally empty shell has one too.", "Energies are from the Fermi level, and states are counted down to −12 eV, or −17 for Al 3p. A shell may have gaps between its marks, so its centre is a mean and needn't be a level. Weight in a distant band can pull a mark far out, and the centre too.", "Densities of states are of both spins, and are converged to about 5%, except beside narrow peaks and in dips. Those at the Fermi level are averaged over about 0.1 eV, so beside a steep edge they take in its tail.", "The rest of the states lies in shells that aren't named, such as most elements' outer s, or in no orbital, as between the atoms. Most metals' empty p shells aren't projected on, so their neighbours' counts and shares take in part of that weight.", "The empty d shell of Sr is projected on for the shares, and not for the counts.", "The d shell of Sr is wide enough to take in part of the neighbours' states, so its weight at the Fermi level can be too high.", "These states are calculated without spin–orbit coupling, which would split Pt 5d."], "values": {"filled_shells": {"Pt 5d": {"electrons_per_atom": 9.0, "centre_eV": -4.88, "lower_mark_eV": -6.6, "upper_mark_eV": -2.8}, "Al 3p": {"electrons_per_atom": 2.3, "centre_eV": -4.31, "lower_mark_eV": -8.7, "upper_mark_eV": -0.9}}, "states_at_the_fermi_level_per_eV_per_atom": 0.32, "mean_states_per_eV_per_atom_in_ranges_from_the_fermi_level": {"−1.5 to 0 eV": 0.29, "−0.3 to 0 eV": 0.3, "0 to 0.3 eV": 0.27, "0 to 1.5 eV": 0.36}, "shares_at_the_fermi_level_percent": {"Al 3p": 52, "Sr 4d": 8, "Pt 5d": 8, "the rest": 32}, "states_at_the_fermi_level_per_eV_per_atom_of_its_element": {"Sr 4d": 0.31, "Pt 5d": 0.15, "Al 3p": 0.22}}, "structure": {"origin_choice": 2, "cell": {"a": 10.733, "c": 7.194}, "sites": [["Sr", "4a", 0, 0.75, 0.125], ["Pt", "8d", 0, 0, 0.5], ["Al", "4b", 0, 0.25, 0.375], ["Al", "32i", 0.1225, 0.0479, 0.1837]], "relaxed_in": "r²SCAN", "starting_structure": "a calculated one from the Alexandria database"}, "ground_state": {"method": "r²SCAN", "program": "our DFT code", "energy_above_hull_meV_per_atom": 59, "magnetic_order": "none"}, "notes_on_the_results": {"notes": ["Within 1.5 eV of the Fermi level the density of states, per eV and atom and averaged over about 0.1 eV, is highest (0.46) at the upper end of that range. Within 1.5 eV of the Fermi level it is lowest (0.19) at −1.40 eV."]}, "run_times": {"this_property": ["Our DFT code, r²SCAN single point with density of states, 2 runs (24 atoms, 6×6×6 k-mesh, 11×11×11 k-mesh for the density of states): 41 to 48 s each on 16 vCPUs.", "Of these, the runs added for the analysis of the shells (methods run: r²SCAN) used 13 vCPU-minutes.", "Of these, the runs added for the analysis of the Fermi level (methods run: r²SCAN) used 11 vCPU-minutes.", "A calculation may also rest on runs that weren't added for it."]}}